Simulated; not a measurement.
{"formula": "Sr2ZnP2", "space_group": "Cmc2_1", "property": "point defect", "of": {"defect": "P on Zn's site"}, "method": {"name": "HSE06 supercell at one k-point, with the atoms held where r²SCAN+rVV10 left them after a search in PBEsol, and corrected for its size", "program": "VASP 6.6.1, with our DFT code for the band gap and the permittivities, and pydefect 0.10.1 for the correction"}, "notes": ["Charges from +3 to −3 were calculated, in a supercell of 50 atoms whose images lie 11.1 Å apart. There, at one mean-value k-point, away from Γ, VASP relaxed 27 defect structures with PBEsol, and then, with r²SCAN+rVV10, the best at each charge that the defect held. A relaxation stops, often at its first step in the second functional, once it is predicted to gain under 4 meV more in the first or 8 meV in the second, and that gain is counted. One that runs out of steps may have up to 50 meV left. The size correction (after Kumagai and Oba) uses a static permittivity of 14.3 to 18.2 by axis.", "Only the nearest neighbours are listed, so longer bonds may be left out.", "The remaining notes are on the crystal's structure and ground state.", "The gap in r²SCAN+rVV10 is typically 20 to 30% too narrow, by our tests."], "caution": "Some of these results are doubtful; see the notes after them.", "values": {"host_band_gap_eV": 1.54, "stable_charges": [3, 1, -1, -3], "further_charges_may_be_stable": true, "transition_levels": [{"charges": "+3/+1", "above_valence_band_eV": 0.13, "below_conduction_band_eV": 1.42}, {"charges": "+1/-1", "above_valence_band_eV": 0.65, "below_conduction_band_eV": 0.89}, {"charges": "-1/-3", "above_valence_band_eV": 1.43, "below_conduction_band_eV": 0.12}]}, "structure": {"cell": {"a": 4.197, "b": 16.093, "c": 7.395}, "sites": [["Sr", "4a", 0, 0.0348, 0], ["Sr", "4a", 0, 0.2064, 0.3281], ["Zn", "4a", 0, 0.4054, 0.1412], ["P", "4a", 0, 0.165, 0.7215], ["P", "4a", 0, 0.4385, 0.7982]], "relaxed_in": "r²SCAN+rVV10", "starting_structure": "a calculated one from the Alexandria database"}, "ground_state": {"method": "r²SCAN+rVV10", "program": "our DFT code", "energy_above_hull_meV_per_atom": 0, "magnetic_order": "none"}, "notes_on_the_results": {"notes": ["VASP then ran HSE06 on eight of the defect's structures and on the perfect cell, with the atoms held. Those are the states that were stable in r²SCAN or might become so, and the hybrid hasn't tested any other charge. The valence-band top is the perfect cell's highest level, moved by r²SCAN's step from its k-point to the true top, and the gap of 1.5 eV is HSE06's by our DFT code.", "As the Fermi level rises through the gap, the defect's charge goes from +3 to +1, then −1, then −3. (+3/+1) lies 0.13 eV above the valence-band top and 1.42 eV below the conduction-band bottom. It takes more than one electron at once, but there the charge +2 lies 0.04 eV higher, so near that a negative U isn't shown. (+1/−1) lies 0.65 eV above the valence-band top and 0.89 eV below the conduction-band bottom. It takes more than one electron at once, but there the charge 0 lies 0.10 eV higher, so near that a negative U isn't shown. (−1/−3) lies 1.43 eV above the valence-band top and 0.12 eV below the conduction-band bottom. It takes more than one electron at once (negative U), and there the charge −2 lies 0.13 eV higher.", "Counting from the valence-band top, the study from r²SCAN+rVV10's energies, in the same gap, has (+2/+1) at 0.14 eV; (+1/0) at 0.58 eV; (0/−1) at 0.62 eV; (−1/−3) at 1.40 eV.", "At a charge of +3, it has 4 P at 2.24 to 2.28 Å, where Zn had 4 P at 2.46 to 2.77 Å. At a charge of +1, it has 3 P at 2.23 to 2.32 Å, where Zn had 4 P at 2.46 to 2.77 Å (of which 1 P is now 3.51 Å away), and lies 0.4 Å off the site. At a charge of −1, it has 2 P at 2.26 to 2.29 Å, where Zn had 4 P at 2.46 to 2.77 Å (of which 2 P are now 3.19 to 3.78 Å away), and lies 0.8 Å off the site. At a charge of −3, it has 1 P at 2.20 Å, where Zn had 4 P at 2.46 to 2.77 Å (of which 3 P are now 3.08 to 3.66 Å away), and lies 0.9 Å off the site.", "That near the valence-band top, and at so high a charge, (+3/+1) may not lie in the gap at all, given the error of the correction for the cell's size. That near the conduction-band bottom, and at so high a charge, (−1/−3) may not lie in the gap at all, given the error of the correction for the cell's size."], "on_the_method": {"known_error": "This sort of defect wasn't checked systematically, but donors' levels deeper than 0.1 eV were 0.3 eV from measured ones on average, and anion vacancies' 0.5 eV."}}, "run_times": {"this_property": ["Our DFT code, r²SCAN single point, 2 runs (10 atoms): 15 s (160 k-points) and 18 s (48 k-points) on 4 vCPUs (AMD EPYC).", "Our DFT code, r²SCAN single point with band energies, 2 runs (10 atoms, 48 k-points): 11 s (bands at 8 k-points) and 24 s (bands at 66 k-points) on 4 vCPUs (AMD EPYC).", "Our DFT code, HSE06 single point (10 atoms, 80 k-points): 48 s on 16 vCPUs (AMD EPYC).", "Our DFT code, r²SCAN single point with band energies (10 atoms, 80 k-points, bands at 4 k-points): 19 s on 4 vCPUs (Intel Xeon).", "Our DFT code, r²SCAN DFPT Γ-point phonons, permittivity and Born charges with their ground state (10 atoms, 120 k-points, 540-point k-mesh for the density and further k-points of its own for the field's response): 68 s on 16 vCPUs (AMD EPYC).", "pydefect, finite-size charge corrections, 45 runs: 1 to 3 s each on 4 vCPUs, summing to 95 s.", "Its runs, timed or not, include those on the perfect crystal, and the semilocal search for the defect's structures."]}}